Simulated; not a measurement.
{"formula": "YPdPt2Ga2", "space_group": "P-3m1", "property": "electric field gradients and quadrupole couplings", "method": {"name": "r²SCAN", "program": "our DFT code", "known_error": "These runs use's own PAW data, which differ from the ground state's."}, "notes": ["The gradients are for atoms at rest. Vzz is the tensor's principal value of largest size. A coupling is the size of eQVzz/h, for the isotope's tabulated quadrupole moment Q (Stone, IAEA, INDC(NDS)-0833, 2021).", "Spin–orbit coupling is left out, which can move the gradients at and beside Pt. In our tests it moved some heavy elements' by next to nothing, and Bi's in Bi₂Se₃ by over half.", "We haven't compared a gradient at Pt with measurement, so the known error doesn't cover it."], "caution": "Some of these results are doubtful; see the notes after them.", "structure": {"cell": {"a": 4.334, "c": 6.422}, "sites": [["Y", "1a", 0, 0, 0], ["Pd", "1b", 0, 0, 0.5], ["Pt", "2d", "1/3", "2/3", 0.2773], ["Ga", "2d", "1/3", "2/3", 0.6869]], "relaxed_in": "r²SCAN", "starting_structure": "a calculated one from the Alexandria database"}, "values": {"sites": {"Y": {"Vzz_1e21_V_per_m2": -3.86, "asymmetry": 0.0}, "Pd": {"Vzz_1e21_V_per_m2": 1.82, "asymmetry": 0.0, "isotope": "105Pd", "quadrupole_coupling_size_MHz": 29.0, "highest_NQR_line_MHz": 8.7}, "Pt": {"Vzz_1e21_V_per_m2": 16.0, "asymmetry": 0.0, "Vzz_axis": "along c (towards a neighbouring Ga)"}, "Ga": {"Vzz_1e21_V_per_m2": 9.3, "asymmetry": 0.0, "isotope": "69Ga", "quadrupole_coupling_size_MHz": 38.5, "highest_NQR_line_MHz": 19.2}}}, "ground_state": {"method": "r²SCAN", "program": "our DFT code", "energy_above_hull_meV_per_atom": 0, "magnetic_order": "none"}, "notes_on_the_results": {"notes": ["By Löwdin's projections in our DFT code, Pt's d orbitals hold 9.01 electrons, and dxy + dx²−y² − (dxz + dyz)/2 − dz² is −0.07, with z along the axis of Vzz. These counts move charge from anions to cations, so they compare only between sites with like neighbours, and to about 0.03 electron. A positive imbalance makes Vzz more positive, but uneven p orbitals, which aren't counted, often outweigh it.", "The gradient at Pd and Pt is what is left of large parts that cancel. In our repeats of gradients over 0.3 × 10²¹ V/m² that passed our other checks, our DFT code's and VASP's sizes differed by over a quarter at 3 of 36 sites of Pd.", "At Y, Pd and Ga, a coarser mesh of k-points may change the gradient by up to a quarter, or by 0.04 × 10²¹ V/m² where it is small."]}, "run_times": {"this_property": ["Our DFT code, r²SCAN single point with electric field gradients (6 atoms, 4,500 k-points): 58 s on 4 vCPUs (Intel Xeon).", "Our DFT code, r²SCAN single point with electric field gradients on a coarser k-mesh as a check (6 atoms, 2,250 k-points): 22 s on 4 vCPUs (Intel Xeon).", "Our DFT code, r²SCAN single point (6 atoms, 972 k-points): 18 s on 4 vCPUs (AMD EPYC).", "Together these used 6.5 vCPU-minutes."]}}